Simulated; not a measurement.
{"formula": "VFeCoBe", "space_group": "F-43m", "property": "relaxed structure and formation energy", "method": {"name": "r²SCAN", "program": "dft", "known_error": "On alloys and other crystals with few anions or none in our tests, it missed measured formation enthalpies by 0.05 eV per atom and volumes by 1.5% on average. Its competing phases and elements may have used any of our builds. Put on one zero, their energies agreed within 0.13 meV per atom in nine of ten, but about one magnetic run in fifty ended in another state."}, "notes": ["A learned potential took the relaxation's first steps, and DFT finished it. No distortion of lower symmetry was looked for, except any that an order of spins or orbitals brings, so the crystal may be unstable against one.", "The hull is built from a list of measured and predicted phases of these elements, in the same method. Most of those were relaxed by a learned potential and then loosely by DFT, which in a few left the potential's cell as it was.", "In our tests the cohesive energies of 22 transition metals missed by 0.4 eV per atom on average, and a compound carries its elements' errors in proportion.", "Our list of phases has no other structure of this formula, so none was compared.", "r²SCAN puts the magnetic metals Cr, Fe and Co too low in energy beside many of their compounds, so one that has been made can seem unstable, most of all where that element is among its competing phases. In our tests, the formation energies of CoSb, Co₂P, Zr₂Co, HfCo₂, FeGe, FeSi and Cr₃Si lay about 0.1 to 0.2 eV per atom above measured ones, but those of Pt's alloys with Cr or Fe (CrPt₃, FePt, FePt₃ and Fe₃Pt) lay about as far below.", "In an intermetallic compound, boride, carbide or silicide of a transition metal, the gap in r²SCAN can be too wide as well as too narrow."], "caution": "Some of these results are doubtful; see the notes after them.", "structure": {"cell": {"a": 5.436}, "sites": [["V", "4a", 0, 0, 0], ["Fe", "4c", 0.25, 0.25, 0.25], ["Co", "4d", 0.75, 0.75, 0.75], ["Be", "4b", 0.5, 0.5, 0.5]], "relaxed_in": "r²SCAN", "before_relaxation": {"source": "a calculated one from the Alexandria database", "space_group": "F-43m", "cell": {"a": 5.478}, "sites": [["V", "4a", 0, 0, 0], ["Fe", "4c", 0.25, 0.25, 0.25], ["Co", "4d", 0.75, 0.75, 0.75], ["Be", "4b", 0.5, 0.5, 0.5]]}}, "values": {"formation_energy_eV_per_atom": -0.183, "energy_above_hull_meV_per_atom": 41, "cohesive_energy_eV_per_atom": 4.65, "band_gap_eV": 0.22, "gap_is_direct": false, "least_direct_gap_eV": 0.25, "density_g_per_cm3": 7.23, "volume_Å3_per_atom": 10.04, "magnetic_order": "none", "dimensions_of_bonding": 3, "is_polar": false, "nearest_neighbours_Å": {"Fe–Be": 2.35, "V–Co": 2.35, "V–Fe": 2.35}, "neighbours": {"V": "4 Fe at 2.35 Å, 4 Co at 2.35 Å and 6 Be at 2.72 Å", "Fe": "4 Be at 2.35 Å, 4 V at 2.35 Å and 6 Co at 2.72 Å", "Co": "4 V at 2.35 Å, 4 Be at 2.35 Å and 6 Fe at 2.72 Å", "Be": "4 Fe at 2.35 Å, 4 Co at 2.35 Å and 6 V at 2.72 Å"}, "shortest_distances_of_other_pairs_Å": {"V–V": 3.84, "Fe–Fe": 3.84, "Co–Co": 3.84, "Be–Be": 3.84}, "lowest_mixture_of_other_formulas": [{"formula": "FeCo", "space_group": "Pm-3m", "share_of_atoms": 0.402, "formation_energy_eV_per_atom": -0.219, "structure_is_from": "the Materials Project"}, {"formula": "V3FeBe8", "space_group": "P3m1", "share_of_atoms": 0.375, "formation_energy_eV_per_atom": -0.27, "structure_is_from": "Alexandria"}, {"formula": "V3Co", "space_group": "Pm-3n", "share_of_atoms": 0.196, "formation_energy_eV_per_atom": -0.16, "structure_is_from": "the Materials Project"}, {"formula": "VFe2", "space_group": "I4/mmm", "share_of_atoms": 0.027, "formation_energy_eV_per_atom": -0.127, "structure_is_by_analogy": true}], "energy_above_that_mixture_meV_per_atom": 41}, "notes_on_the_results": {"notes": ["With a gap as narrow as this crystal's, r²SCAN can put the wrong valley lowest, as it does in Ge.", "The formation energy is relative to bcc V, ferromagnetic bcc Fe, ferromagnetic fcc Co (lower in r²SCAN than its usual form) and hcp Be.", "No lower state came from starting with parallel or opposed spins.", "The band gap is indirect, from Γ to a point near k = (0.67, 0, 0). The least direct gap lies at Γ. Here k is in the reciprocal axes of the conventional cell."]}, "run_times": {"relaxation_and_ground_state": ["The learned potential PET-OMat, first guess at the structure, which DFT may not use (4 atoms): 5 s on 4 vCPUs (AMD EPYC).", "r²SCAN single point, 6 runs: from 3 s (4 atoms, 7×7×7 k-mesh, light settings) to 39 s (8 atoms, 432 k-points, spin-polarised, light settings) on 4 vCPUs (Intel Xeon), summing to 93 s.", "r²SCAN relaxation (4 atoms, 432 k-points, 4 steps): 7 s on 4 vCPUs (Intel Xeon).", "r²SCAN relaxation, 4 runs (8 atoms, spin-polarised, 7 steps): from 13 s (500 k-points) to 22 s (392 k-points) on 16 vCPUs (Intel Xeon), summing to 69 s.", "r²SCAN single point, 2 runs (4 atoms, spin-polarised, light settings): 17 s (9×9×9 k-mesh) and 19 s (864 k-points) on 4 vCPUs (Intel Xeon).", "r²SCAN single point with band energies, 3 runs (4 atoms, 8×8×8 k-mesh): from 5 s (bands at 2 k-points) to 7 s (bands at 109 k-points) on 4 vCPUs (Intel Xeon), summing to 18 s.", "Together these used 29 vCPU-minutes."]}}